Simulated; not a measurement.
{"material": "amorphous SiO₂/largely crystalline HfO₂ with an oxide layer of 75% Sr and 25% Ho", "family": "dipole layers between amorphous silica and largely crystalline hafnia", "design": {"dopant": "Sr", "codopant": "Ho", "share": 25}, "added_cations_1e14_per_cm2": {"Ho": 1.81, "Sr": 5.44}, "method": "Learned potentials made this structure. NEP89 quenched the two films, and PET-MAD relaxed them, and then, with every mass set to 25 u, melted the middle of the stack at 5000 K, held it at 3200 K for 4.5 ps, cooled it to 1400 K in 9 ps and then to 100 K, and relaxed it. r²SCAN in our DFT code at 500 eV (PAW, Γ point, dipole correction) then relaxed it for up to 12 steps, towards 0.12 eV/Å. Atoms tagged 0 stayed where the potentials put them, and those tagged 2 moved as one body. The undoped stacks' and crystalline oxides' values were calculated beforehand in our DFT code, with the same PAW files. A threshold shift is the vacuum step of a blank, which is the same stack with a layer of HfO₂, less this stack's. The learned potential is poor for open 4f shells, so it melted Y in place of Ho, and only the DFT relaxation tells the two apart. There Ho is trivalent, with its 4f electrons held in the core, so their levels are left out of the gap.", "check_against_measurements": "This method missed its check: for six elements, differences between mean shifts were 0.32 V off, where 0.25 was allowed and predicting no change gives 0.44. That supports a large change's direction, and not its size. The other quantities are unchecked. No measured shift was compared for Ho. Measured with Sr alone, in other stacks: the most negative of five caps of unknown dose (Kirsch et al., Applied Physics Letters, 2008), whose shifts were 0.25 to 0.6 V in size (Sivasubramani et al., VLSI Symposium 2007).", "limits": "There is no silicon channel, gate metal or fixed charge, and the layer was put at the interface by hand. The potentials have no explicit long-range electrostatics. PET-MAD's energies favour large dipoles more than r²SCAN's do, so it probably exaggerates differences between layers. The slab's free faces can set its gap. The melt's height is fixed by an assumed volume for each oxide, which the added thickness mostly repeats.", "note": "This is one small glass. Its step scatters from glass to glass by 0.6 to 1.2 V, depending on the layer, so only the mean of many is a prediction. A state's shares are as our DFT code divides it among the atoms, and another division would give other shares.", "caution": "Some of these results are doubtful; see the notes after them.", "zero_of_the_shifts": "The blank only adds HfO₂ to HfO₂, which should shift nothing, yet its vacuum step lies 0.26 ± 0.05 V from that of the stack with no layer, for an unknown cause. So the zero of these shifts is unsure by about that much, and those from the blank were mostly more negative than the measured ones.", "threshold_shift_of_all_cells_V": {"mean": -0.954, "standard_error": 0.081, "cells": 128, "mean_from_the_stack_with_no_layer": -0.689}, "r2SCAN": {"vacuum_step_hafnia_less_silica_eV": 1.24, "slab_gap_eV": 2.706, "highest_filled_state_shares": {"Si": 0.0, "O": 0.95, "Hf": 0.05, "Sr": 0.0, "Ho": 0.0}, "lowest_empty_state_shares": {"Si": 0.24, "O": 0.69, "Hf": 0.0, "Sr": 0.07, "Ho": 0.0}, "threshold_shift_V": -2.612, "largest_force_left_eV_per_angstrom": 0.071, "dopants": {"Ho": {"effective_coordination_number": 5.14, "oxygen_bond_angstrom": 2.225, "share_of_its_oxygens_on_Si": 0.45, "share_of_its_oxygens_on_Hf": 0.64}, "Sr": {"effective_coordination_number": 5.19, "oxygen_bond_angstrom": 2.516, "share_of_its_oxygens_on_Si": 0.6, "share_of_its_oxygens_on_Hf": 0.52}}, "Si_O_Si_bridges": 40, "oxygens_on_one_Si": 16, "O_O_bonds": 0}, "structure_from_the_learned_potentials": {"cell_angstrom": [10.5, 10.5, 29.0], "elements": "Si Si Si O Si O Si O O O O Si Si Si Si O O Si O Si Si O O Si O Si O O Si O O Si O Si O Si Si O Si Si Si O O O O O O O O Si O O O O Si O O O O O O O O O O O O O O O O O O Hf Hf O O O O O O O O O Hf O O O O O O O O Hf O O O Hf O Hf O O Hf O Hf Hf Hf O O O Hf O O Hf Hf O O Hf O O Hf Hf O O O Hf Hf O O Hf Hf O Hf O O O O Hf Hf O O Hf O O Sr Ho O O Sr Sr Ho O O Sr Sr O O Sr O O O", "tags": "10111100011101110101110110100110100001000111000001010100100100000101011121111211211122212221211122121122112222222211222211212111121121211212122111111111111111111", "positions_angstrom": [[4.506, 6.208, 10.575], [4.583, 10.281, 6.155], [9.349, 6.267, 14.2], [9.476, 3.45, 17.642], [1.207, 8.343, 14.938], [9.429, 4.913, 15.148], [7.96, 3.932, 8.541], [3.571, 0.845, 5.397], [2.392, 4.998, 7.659], [1.246, 1.846, 12.41], [5.717, 6.964, 9.672], [9.072, 4.292, 11.718], [2.43, 1.911, 5.914], [5.081, 1.096, 12.73], [4.241, 3.137, 10.414], [3.333, 0.488, 9.87], [4.439, 0.126, 7.758], [1.602, 3.315, 11.882], [9.932, 1.533, 7.414], [7.101, 2.981, 13.86], [9.401, 9.816, 10.679], [4.5, 6.779, 12.045], [4.771, 2.489, 8.936], [9.906, 4.833, 16.741], [4.87, 4.632, 10.525], [3.667, 1.329, 8.56], [3.168, 6.495, 9.717], [2.744, 3.464, 5.486], [8.448, 7.494, 6.712], [0.247, 7.136, 14.322], [5.404, 10.195, 11.954], [3.612, 7.319, 6.442], [2.413, 4.263, 12.914], [7.721, 10.218, 5.974], [0.664, 5.128, 5.794], [2.115, 6.365, 8.491], [6.062, 6.389, 8.181], [0.358, 9.28, 9.991], [2.249, 4.91, 6.034], [8.604, 1.15, 8.267], [9.87, 1.815, 5.81], [2.615, 3.244, 10.522], [8.772, 8.279, 10.336], [8.314, 4.162, 10.19], [9.361, 3.34, 5.472], [0.924, 1.578, 5.345], [7.606, 2.42, 8.082], [9.434, 7.773, 7.99], [8.337, 8.736, 5.672], [10.134, 7.875, 9.415], [4.711, 6.505, 7.321], [4.869, 2.306, 11.631], [7.852, 10.403, 7.586], [9.185, 10.153, 12.184], [9.651, 4.77, 6.216], [9.295, 4.494, 7.789], [0.702, 6.652, 9.302], [6.132, 10.405, 5.628], [3.072, 6.178, 5.386], [7.707, 2.738, 15.341], [4.128, 8.732, 5.856], [7.008, 7.414, 7.406], [8.808, 6.131, 5.882], [6.715, 4.896, 8.17], [2.352, 7.602, 7.452], [4.094, 5.698, 15.754], [8.712, 0.802, 5.23], [2.8, 7.92, 14.997], [2.51, 1.845, 7.541], [8.844, 0.587, 9.762], [9.052, 5.707, 12.623], [0.135, 3.973, 11.437], [8.66, 1.656, 23.696], [2.319, 6.769, 19.823], [8.148, 9.993, 19.469], [1.006, 4.944, 16.69], [3.843, 0.911, 13.711], [8.63, 3.407, 21.742], [10.203, 2.23, 19.996], [8.96, 5.914, 17.444], [0.976, 8.642, 23.77], [4.703, 8.509, 20.091], [3.408, 6.778, 18.108], [4.725, 5.232, 20.202], [4.785, 5.145, 22.226], [8.664, 8.649, 23.706], [8.628, 10.396, 21.75], [2.087, 8.797, 19.808], [5.905, 3.398, 21.93], [3.415, 1.649, 23.708], [8.633, 6.907, 21.74], [4.354, 1.499, 19.983], [0.66, 6.901, 21.94], [3.825, 3.419, 19.531], [7.36, 5.362, 19.418], [9.863, 5.093, 20.175], [3.416, 8.64, 23.696], [7.374, 6.898, 23.322], [1.824, 0.336, 18.475], [10.04, 5.153, 22.227], [4.714, 4.072, 17.876], [8.994, 8.396, 17.914], [7.369, 3.402, 23.322], [3.381, 6.878, 21.748], [5.852, 6.813, 19.446], [3.577, 10.113, 19.397], [10.04, 8.648, 22.239], [3.375, 10.402, 21.751], [3.376, 3.389, 21.742], [3.414, 5.136, 23.702], [10.041, 1.65, 22.234], [0.974, 1.651, 23.764], [0.971, 5.15, 23.76], [7.372, 10.4, 23.33], [4.29, 7.869, 16.405], [7.666, 1.771, 19.153], [0.653, 3.4, 21.944], [2.125, 10.396, 23.34], [6.225, 8.646, 23.754], [0.654, 10.398, 21.956], [8.598, 3.476, 19.654], [2.908, 4.92, 17.256], [6.219, 5.149, 23.751], [9.722, 0.255, 18.388], [8.661, 5.157, 23.693], [9.03, 6.798, 19.382], [0.507, 9.092, 18.416], [6.015, 4.179, 13.939], [2.502, 2.838, 17.886], [2.124, 6.892, 23.333], [7.562, 8.572, 16.464], [7.039, 10.08, 17.767], [4.784, 1.65, 22.232], [5.779, 8.588, 15.334], [6.222, 1.655, 23.755], [8.313, 10.078, 15.388], [2.305, 4.795, 19.358], [4.792, 8.644, 22.229], [0.672, 1.966, 18.184], [5.9, 10.399, 21.946], [0.598, 7.015, 18.877], [2.124, 3.396, 23.331], [5.906, 6.894, 21.931], [6.068, 7.15, 17.468], [2.332, 10.282, 11.992], [8.312, 1.262, 16.864], [8.324, 3.215, 12.727], [6.492, 1.506, 13.456], [2.609, 0.497, 15.813], [9.999, 1.124, 13.942], [4.117, 5.275, 13.612], [0.93, 8.784, 16.489], [0.232, 1.526, 16.291], [7.18, 9.156, 13.358], [5.535, 9.599, 9.763], [3.942, 9.547, 17.475], [1.135, 9.703, 14.058], [6.596, 4.893, 16.463], [9.792, 8.765, 20.18], [7.328, 8.101, 19.828], [8.135, 7.2, 14.749]]}, "structure_after_r2SCAN": {"cell_angstrom": [10.5, 10.5, 29.0], "elements": "Si Si Si O Si O Si O O O O Si Si Si Si O O Si O Si Si O O Si O Si O O Si O O Si O Si O Si Si O Si Si Si O O O O O O O O Si O O O O Si O O O O O O O O O O O O O O O O O O Hf Hf O O O O O O O O O Hf O O O O O O O O Hf O O O Hf O Hf O O Hf O Hf Hf Hf O O O Hf O O Hf Hf O O Hf O O Hf Hf O O O Hf Hf O O Hf Hf O Hf O O O O Hf Hf O O Hf O O Sr Ho O O Sr Sr Ho O O Sr Sr O O Sr O O O", "tags": "10111100011101110101110110100110100001000111000001010100100100000101011121111211211122212221211122121122112222222211222211212111121121211212122111111111111111111", "positions_angstrom": [[4.518, 6.207, 10.563], [4.583, 10.281, 6.155], [9.519, 6.087, 13.999], [9.646, 3.175, 17.344], [1.405, 8.123, 14.671], [9.639, 4.672, 14.84], [7.96, 3.932, 8.541], [3.571, 0.845, 5.397], [2.392, 4.998, 7.659], [1.356, 1.678, 12.223], [5.725, 6.964, 9.659], [9.185, 4.164, 11.608], [2.43, 1.911, 5.914], [5.199, 1.002, 12.6], [4.272, 3.12, 10.395], [3.362, 0.454, 9.84], [4.439, 0.126, 7.758], [1.678, 3.17, 11.76], [9.932, 1.533, 7.414], [7.266, 2.814, 13.697], [9.453, 9.8, 10.638], [4.536, 6.764, 12.027], [4.771, 2.489, 8.936], [10.102, 4.539, 16.44], [4.879, 4.628, 10.532], [3.667, 1.329, 8.56], [3.177, 6.491, 9.703], [2.744, 3.464, 5.486], [8.448, 7.494, 6.712], [0.421, 6.934, 14.066], [5.5, 10.132, 11.766], [3.612, 7.319, 6.442], [2.528, 4.088, 12.783], [7.721, 10.218, 5.974], [0.664, 5.128, 5.794], [2.115, 6.365, 8.491], [6.062, 6.389, 8.181], [0.381, 9.268, 9.904], [2.249, 4.91, 6.034], [8.604, 1.15, 8.267], [9.87, 1.815, 5.81], [2.655, 3.184, 10.38], [8.802, 8.256, 10.32], [8.345, 4.104, 10.138], [9.361, 3.34, 5.472], [0.924, 1.578, 5.345], [7.606, 2.42, 8.082], [9.434, 7.773, 7.99], [8.337, 8.736, 5.672], [10.15, 7.856, 9.404], [4.711, 6.505, 7.321], [4.926, 2.282, 11.585], [7.852, 10.403, 7.586], [9.226, 10.09, 12.134], [9.651, 4.77, 6.216], [9.295, 4.494, 7.789], [0.699, 6.622, 9.288], [6.132, 10.405, 5.628], [3.072, 6.178, 5.386], [7.869, 2.538, 15.163], [4.128, 8.732, 5.856], [7.008, 7.414, 7.406], [8.808, 6.131, 5.882], [6.715, 4.896, 8.17], [2.352, 7.602, 7.452], [4.266, 5.454, 15.492], [8.712, 0.802, 5.23], [2.989, 7.684, 14.651], [2.51, 1.845, 7.541], [8.863, 0.57, 9.742], [9.165, 5.595, 12.422], [0.23, 3.83, 11.28], [8.9, 1.346, 23.362], [2.48, 6.47, 19.528], [8.372, 9.7, 19.214], [1.202, 4.601, 16.384], [3.98, 0.779, 13.584], [8.869, 3.097, 21.407], [10.392, 1.931, 19.701], [9.18, 5.649, 17.123], [1.215, 8.332, 23.435], [4.931, 8.224, 19.766], [3.572, 6.495, 17.81], [4.98, 4.907, 19.865], [5.024, 4.834, 21.892], [8.903, 8.338, 23.371], [8.867, 10.086, 21.415], [2.297, 8.494, 19.518], [6.144, 3.088, 21.595], [3.654, 1.339, 23.374], [8.872, 6.596, 21.406], [4.581, 1.193, 19.659], [0.899, 6.591, 21.606], [4.061, 3.106, 19.209], [7.582, 5.066, 19.069], [10.099, 4.796, 19.835], [3.655, 8.33, 23.362], [7.613, 6.588, 22.988], [2.017, 0.068, 18.221], [10.28, 4.842, 21.893], [4.917, 3.771, 17.532], [9.203, 8.133, 17.591], [7.608, 3.092, 22.988], [3.62, 6.568, 21.414], [6.059, 6.536, 19.162], [3.774, 9.822, 19.12], [10.28, 8.337, 21.904], [3.614, 10.091, 21.417], [3.615, 3.079, 21.408], [3.653, 4.825, 23.368], [10.28, 1.34, 21.9], [1.213, 1.34, 23.43], [1.21, 4.84, 23.426], [7.611, 10.09, 22.996], [4.44, 7.608, 16.126], [7.857, 1.522, 18.849], [0.892, 3.09, 21.609], [2.364, 10.086, 23.005], [6.464, 8.335, 23.419], [0.893, 10.087, 21.622], [8.783, 3.221, 19.353], [3.097, 4.622, 16.982], [6.459, 4.839, 23.417], [9.914, -0.021, 18.103], [8.9, 4.846, 23.358], [9.253, 6.508, 19.055], [0.718, 8.824, 18.137], [6.193, 4.021, 13.733], [2.718, 2.528, 17.591], [2.363, 6.582, 22.998], [7.71, 8.351, 16.241], [7.211, 9.835, 17.548], [5.023, 1.339, 21.897], [5.924, 8.34, 15.067], [6.461, 1.345, 23.421], [8.413, 9.882, 15.159], [2.54, 4.492, 19.064], [5.031, 8.334, 21.895], [0.858, 1.694, 17.932], [6.139, 10.089, 21.611], [0.8, 6.73, 18.533], [2.364, 3.086, 22.996], [6.145, 6.584, 21.597], [6.235, 6.906, 17.187], [2.518, 10.101, 11.925], [8.464, 1.014, 16.671], [8.484, 3.047, 12.578], [6.634, 1.364, 13.267], [2.778, 0.29, 15.665], [10.145, 0.983, 13.82], [4.278, 5.075, 13.421], [1.182, 8.525, 16.228], [0.413, 1.268, 16.054], [7.266, 8.95, 13.175], [5.707, 9.608, 9.619], [4.11, 9.271, 17.188], [1.262, 9.503, 13.841], [6.803, 4.668, 16.252], [10.013, 8.464, 19.857], [7.561, 7.801, 19.509], [8.305, 6.996, 14.554]]}, "notes_on_the_results": {"known_limit": "Where our DFT code holds a lanthanide's 4f shell in the core, it uses pslibrary's PAW files with an added f projector. That projector was set by agreement with VASP, so a repeat in VASP isn't wholly independent. "}, "run_times": ["melt and quench of 2 cells with the learned potential PET-MAD, 64 runs (161 atoms): 2,515 to 6,656 s each on 4 vCPUs (AMD EPYC, Intel Xeon).", "r²SCAN relaxation in our DFT code, 128 runs (161 atoms): 128 to 1,848 s each on 16 vCPUs (AMD EPYC, Intel Xeon).", "HSE06 single point in our DFT code, 4 runs (161 atoms): 502 to 836 s each on 16 vCPUs (AMD EPYC, Intel Xeon)."]}